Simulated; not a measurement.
{"formula": "Ca3NbN3", "space_group": "Cmcm", "property": "vacancy", "of": {"defect": "N vacancy", "site": ["N", "8g", 0.2033, 0.6175, 0.25], "charge": 0}, "method": {"name": "r²SCAN supercell, relaxed in a fixed cell", "program": "dft", "known_error": "In 25 pure metals the vacancy's energy was 0.3 eV from the measured one on average and up to 1.1 eV off, and five vacancies other than O's in compounds with a gap were 0.2 to 1.1 eV too low; no alloy or metallic compound was checked, and of magnetic compounds only two oxides, whose O vacancies were 0.3 and 0.9 eV too high."}, "notes": ["It is in a supercell of 84 atoms that repeats every 10.3 Å.", "In the compound the chemical potential of N is at most its element's, and wherever it is lower, the vacancy costs less by as much.", "Only the neutral defect was calculated, though in a crystal with a gap a charged one may cost less.", "An element's sites are numbered in the order in which the structure lists them."], "structure": {"cell": {"a": 8.756, "b": 10.628, "c": 5.134}, "sites": [["Ca", "4c", 0, 0.107, 0.25], ["Ca", "8g", 0.2201, 0.3885, 0.25], ["Nb", "4c", 0, 0.6915, 0.25], ["N", "4c", 0, 0.8739, 0.25], ["N", "8g", 0.2033, 0.6175, 0.25]], "relaxed_in": "r²SCAN", "starting_structure": "a calculated one from the Open Quantum Materials Database"}, "values": {"formation_energy_with_its_atom_put_in_its_element_eV": 3.91, "the_same_with_no_atom_moved_eV": 4.14, "element_as": "N₂ molecules", "change_of_net_moment_muB": 1.0}, "ground_state": {"method": "r²SCAN", "program": "dft", "energy_above_hull_meV_per_atom": 5, "magnetic_order": "none"}, "notes_on_the_results": {"notes": ["Of the sites that DFT relaxed, the cheapest is N2.", "Relaxing moves the nearest atom, Nb, by 0.09 Å outwards.", "The crystal's gap in r²SCAN is 0.90 eV, and the vacancy leaves 3.0 electrons in it, about 0.4 eV above the valence band.", "A learned potential (PET-OMat) gave DFT its first guesses, and found no other low minimum by pushing the atoms around this vacancy. Also relaxed: N1, 0.46 eV higher (its largest move is Ca's 0.08 Å and its highest filled level lies about 0.3 eV above the valence band).", "The remaining notes are on the crystal's structure and ground state.", "At its size, the gap in r²SCAN is typically 20 to 40% too narrow, by our tests, and can be under half the real one."]}, "run_times": {"this_property": ["The learned potential PET-OMat, relaxations of a supercell with a vacancy (83 atoms, 2 defect positions): 48 s on 16 vCPUs (AMD EPYC).", "r²SCAN relaxation in a fixed cell, 5 runs (15 k-points): from 41 s (83 atoms, 5 steps) to 5.3 min (83 atoms, spin-polarised, 5 steps) on 16 vCPUs, summing to 13 min.", "r²SCAN single point, 7 runs (83 atoms, spin-polarised): from 47 s (15 k-points) to 8.4 min (36 k-points) on 16 vCPUs, summing to 18 min.", "r²SCAN single point, 2 runs (14 atoms): 6 s (90 k-points) and 10 s (216 k-points) on 4 vCPUs (AMD EPYC).", "Together these used 8.6 vCPU-hours.", "Its runs, timed or not, include those on the perfect crystal, but not any shared ones behind its element's energy."]}}